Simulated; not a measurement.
{"formula": "C8H12Cl4N4S2Zn", "space_group": "P-1", "property": "spin–orbit splittings at the band edges", "method": {"name": "r²SCAN with spin–orbit coupling", "program": "dft", "known_error": "In our tests on 11 semiconductors with no atom heavier than tellurium, r²SCAN's split-off energies were typically 5% under the measured ones (in Carrier and Wei, arXiv:cond-mat/0403409), while its gaps are usually too narrow, and its spin splittings have had only one test against measurement (Sakano et al., arXiv:1205.3005)."}, "notes": ["The bands, and so the gap, were made self-consistent with spin–orbit coupling, with no atom moved.", "The crystal has an inversion, which with time reversal keeps every level twofold, so no band's spins are split.", "Coordinates of k are in the reciprocal axes of the conventional cell.", "The remaining notes are on the crystal's structure and ground state.", "In a crystal of molecules, the gap in r²SCAN+rVV10 was typically 35 to 45% narrower than by G₀W₀ in our tests."], "structure": {"cell": {"a": 8.863, "b": 9.463, "c": 11.675, "alpha": 66.02, "beta": 89.13, "gamma": 61.8}, "sites": [["Zn", "2i", 0.2229, 0.1308, 0.2425], ["C", "2i", 0.1179, 0.2724, 0.7925], ["C", "2i", 0.1287, 0.6427, 0.3666], ["C", "2i", 0.1777, 0.6094, 0.2659], ["C", "2i", 0.2381, 0.6237, 0.4726], ["C", "2i", 0.3374, 0.788, 0.0473], ["C", "2i", 0.3556, 0.5267, 0.2467], ["C", "2i", 0.3664, 0.7175, 0.6961], ["C", "2i", 0.4228, 0.6006, 0.1511], ["N", "2i", 0.0372, 0.6605, 0.176], ["N", "2i", 0.2303, 0.8809, 0.6293], ["N", "2i", 0.27, 0.2159, 0.8614], ["N", "2i", 0.4764, 0.3483, 0.3329], ["H", "2i", 0.0552, 0.6332, 0.0992], ["H", "2i", 0.1232, 0.9177, 0.6685], ["H", "2i", 0.1781, 0.7488, 0.481], ["H", "2i", 0.1985, 0.8601, 0.0468], ["H", "2i", 0.2539, 0.5167, 0.5652], ["H", "2i", 0.2362, 0.9785, 0.5515], ["H", "2i", 0.2733, 0.2461, 0.936], ["H", "2i", 0.3516, 0.7925, 0.9531], ["H", "2i", 0.376, 0.1788, 0.8214], ["H", "2i", 0.3665, 0.5957, 0.4515], ["H", "2i", 0.3946, 0.8609, 0.0622], ["H", "2i", 0.4465, 0.2749, 0.4113], ["S", "2i", 0.0967, 0.2678, 0.6479], ["S", "2i", 0.3598, 0.5579, 0.8338], ["Cl", "2i", 0.0221, 0.0924, 0.1643], ["Cl", "2i", 0.1202, 0.2472, 0.3807], ["Cl", "2i", 0.2698, 0.3323, 0.0823], ["Cl", "2i", 0.4816, 0.8661, 0.345]], "relaxed_in": "r²SCAN+rVV10", "starting_structure": "a measured one from the Crystallography Open Database"}, "values": {"r²SCAN_gap_without_the_coupling_eV": 3.3, "r²SCAN_gap_with_the_coupling_eV": 3.3, "valence_top_at": "Γ", "conduction_bottom_at": "zone-boundary point k = (0.5, 0, −0.5)", "valence_spin_splitting_meV": 0, "valence_spin_splitting_coefficient_α_eV_Å": 0, "conduction_spin_splitting_meV": 0, "conduction_spin_splitting_coefficient_α_eV_Å": 0}, "ground_state": {"method": "r²SCAN+rVV10", "program": "dft", "energy_above_hull_meV_per_atom": 169, "magnetic_order": "none"}, "notes_on_the_results": {"notes": ["Without the coupling, neither edge is a threefold level that lies clear of the other bands, so no split-off energy is given."]}, "run_times": {"this_property": ["r²SCAN single point, 2 runs (62 atoms): 11 s (18 k-points) and 21 s (60 k-points) on 16 vCPUs (AMD EPYC).", "r²SCAN single point with band energies, 3 runs (62 atoms, 18 k-points): from 31 s (bands at 45 k-points) to 42 s (bands at 30 k-points) on 16 vCPUs, summing to 1.9 min.", "r²SCAN+SOC single point with band energies (62 atoms, 18 k-points, with a search for the band edges over many further k-points): 43 s on 16 vCPUs (AMD EPYC).", "Together these used 50 vCPU-minutes."]}}